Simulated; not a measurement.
{"formula": "Ca2NiRuO6", "space_group": "C2/m", "property": "phonon spectrum", "method": {"name": "harmonic phonons by finite displacements in r²SCAN+U", "program": "Our DFT code for the forces and phonopy 4.13 for the interpolation, with our own scripts for the force constants and sums", "known_error": "In our tests of r²SCAN, 11 of 136 crystals with a measured structure had an imaginary mode, and in 7 crystals whose lowest mode was at 20i to 73i cm⁻¹, VASP's lay within 9 cm⁻¹ of it."}, "notes": ["The force constants are from frozen waves at 6 distinct wavevectors, on a superlattice that is at least 10 Å across.", "The electrons are smeared by 0.15 eV, which weakens any anomaly that comes from the Fermi surface.", "The zone's boundary is listed only where a wave doubles the cell.", "r²SCAN can invent an imaginary mode in a magnetic metal: in our test it gave a stable ferromagnet (hcp Co) a large one, in two programs.", "The k-points can move a metal's low modes far: in our tests a denser mesh raised one by half in one metal, and made a large imaginary one real in another.", "The dispersion's lines are in the reciprocal axes of the conventional cell, and run from Γ up to the wave that doubles the primitive cell. A point with * is interpolated, which is least sure for the lowest branches, and can make a real mode imaginary.", "A negative frequency is an imaginary one.", "Wavevectors q are in the reciprocal axes of the conventional cell.", "The remaining notes are on the crystal's structure and ground state.", "r²SCAN+U can choose the wrong magnetic order, or give one to a crystal that really has none."], "caution": "Some of these results are doubtful; see the notes after them.", "structure": {"cell": {"a": 9.35, "b": 5.411, "c": 5.467, "beta": 125.38}, "sites": [["Ca", "4i", 0.2502, 0, 0.7348], ["Ni", "2a", 0, 0, 0], ["Ru", "2d", 0, 0.5, 0.5], ["O", "4i", 0.2599, 0, 0.1654], ["O", "8j", 0.0533, 0.2541, 0.3112]], "relaxed_in": "r²SCAN+U (U = 2.4 eV on Ni)", "starting_structure": "a calculated one from the Alexandria database"}, "values": {"has_imaginary_modes": true, "most_imaginary_frequency_cm-1": -120, "most_imaginary_at": "q = (1, 0, 0)", "highest_frequency_cm-1": 707, "optical_frequencies_at_gamma_cm-1": [87, 124, 129, 190, 204, 211, 224, 224, 228, 240, 276, 278, 296, 300, 343, 346, 368, 383, 401, 416, 449, 536, 541, 581, 584, 624, 707], "frequencies_at_zone_boundary_cm-1": {"q = (1, 0, 0)": [-120, 59, 113, 135, 150, 150, 164, 189, 189, 194, 222, 222, 225, 295, 299, 303, 326, 345, 364, 396, 398, 423, 446, 466, 490, 537, 588, 603, 633, 653], "q = (1/2, 1/2, 0)": [15, 48, 99, 126, 137, 178, 192, 192, 207, 214, 233, 244, 262, 265, 284, 301, 308, 329, 369, 374, 401, 409, 424, 430, 545, 562, 568, 582, 631, 691], "q = (0, 0, 1/2)": [26, 98, 98, 101, 144, 154, 160, 181, 204, 207, 220, 234, 250, 256, 259, 284, 323, 327, 368, 377, 384, 387, 447, 462, 536, 561, 569, 579, 654, 699], "q = (1, 0, 1/2)": [34, 85, 123, 126, 133, 136, 138, 169, 227, 231, 238, 239, 240, 244, 261, 312, 328, 328, 339, 348, 383, 409, 433, 471, 544, 550, 556, 583, 645, 688], "q = (1/2, 1/2, 1/2)": [76, 104, 123, 132, 136, 156, 163, 163, 172, 187, 227, 250, 272, 273, 284, 288, 321, 357, 360, 383, 393, 405, 456, 461, 520, 575, 592, 601, 618, 660]}, "dispersion_cm-1": {"(ζ, 0, 0)": {"ζ = 0": [0, 0, 0, 87, 124, 129, 190, 204, 211, 224, 224, 228, 240, 276, 278, 296, 300, 343, 346, 368, 383, 401, 416, 449, 536, 541, 581, 584, 624, 707], "ζ = 1/2*": [-89, 74, 99, 121, 125, 166, 170, 182, 195, 197, 212, 225, 233, 286, 287, 301, 316, 353, 355, 387, 388, 396, 431, 452, 515, 551, 581, 586, 625, 694], "ζ = 1": [-120, 59, 113, 135, 150, 150, 164, 189, 189, 194, 222, 222, 225, 295, 299, 303, 326, 345, 364, 396, 398, 423, 446, 466, 490, 537, 588, 603, 633, 653]}, "(0, ζ, 0)": {"ζ = 0": [0, 0, 0, 87, 124, 129, 190, 204, 211, 224, 224, 228, 240, 276, 278, 296, 300, 343, 346, 368, 383, 401, 416, 449, 536, 541, 581, 584, 624, 707], "ζ = 1/2*": [54, 87, 115, 123, 140, 141, 175, 176, 203, 222, 240, 245, 265, 273, 277, 308, 318, 334, 346, 390, 392, 415, 430, 438, 531, 559, 584, 598, 611, 685], "ζ = 1": [-120, 59, 113, 135, 150, 150, 164, 189, 189, 194, 222, 222, 225, 295, 299, 303, 326, 345, 364, 396, 398, 423, 446, 466, 490, 537, 588, 603, 633, 653]}, "(0, 0, ζ)": {"ζ = 0": [0, 0, 0, 87, 124, 129, 190, 204, 211, 224, 224, 228, 240, 276, 278, 296, 300, 343, 346, 368, 383, 401, 416, 449, 536, 541, 581, 584, 624, 707], "ζ = 1/4*": [36, 64, 94, 125, 126, 159, 166, 170, 198, 200, 213, 232, 239, 274, 281, 292, 312, 341, 348, 374, 395, 397, 421, 460, 535, 547, 577, 581, 639, 704], "ζ = 1/2": [26, 98, 98, 101, 144, 154, 160, 181, 204, 207, 220, 234, 250, 256, 259, 284, 323, 327, 368, 377, 384, 387, 447, 462, 536, 561, 569, 579, 654, 699]}}, "density_of_states": {"bin_width_cm-1": 40, "percent_of_modes": [1, 3, 7, 8, 10, 9, 8, 8, 7, 8, 5, 4, 0, 6, 6, 4, 2, 2], "percent_imaginary": 0.8}, "mean_frequency_cm-1": null, "zero_point_energy_meV_per_atom": null, "vibrational_entropy_J_per_K_mol_atoms": null, "isochoric_heat_capacity_J_per_K_mol_atoms": null}, "ground_state": {"method": "r²SCAN+U", "program": "our DFT code", "energy_above_hull_meV_per_atom": 21, "magnetic_order": "ferromagnetic", "kind_of_order_is_decided_in_this_method": false}, "notes_on_the_results": {"notes": ["The imaginary modes weren't calculated again with more k-points, although too few can make one where the bands are steep.", "There are imaginary modes at 1 of the 6 wavevectors that were calculated. The lowest calculated mode is 120i cm⁻¹ at the zone-boundary point q = (1, 0, 0). It has 57% of its kinetic energy on O and 43% on Ca. O moves furthest. So the crystal, as calculated, would distort at 0 K, unless zero-point motion prevents it. Heat can make such a structure stable, which harmonic phonons can't show.", "The sums over the modes don't count as values, since they need every mode to be real. With every imaginary mode, which is 0.8% of all, taken as a real one of the same size, the sums over the zone give a mean frequency of 321 cm⁻¹, a zero-point energy of 59.6 meV per atom, and at 298 K an entropy of 21.2 and a heat capacity of 20.0 J/(K·mol of atoms). The lowest gap in the spectrum runs from 476 to 490 cm⁻¹.", "It's calculated as a metal, without LO–TO splitting, so if the real crystal has a gap, the top of each band of modes may be too low.", "The forces are those of its calculated ferromagnetic order at 0 K.", "The remaining notes are on the crystal's structure and ground state.", "The magnetic order is undecided, since the lowest states are too close to rank with confidence.", "The crystal comes out as a metal with its U, which suits insulators: a U favours moments, and an order of charges or orbitals that would open a gap can be missed.", "The ground state leaves out spin–orbit coupling, which is strong on Ru, and can change or remove the moments, and with them the order and any gap."]}, "run_times": {"this_property": ["Our DFT code, r²SCAN+U single point, 85 runs (spin-polarised): from 16 s (10 atoms, 8×8×8 k-mesh) to 93 s (20 atoms, 256 k-points) on 16 vCPUs (AMD EPYC), summing to 78 min.", "phonopy, phonon spectrum and thermal properties from given force constants (10 atoms): 2 s on 4 vCPUs (Intel Xeon).", "phonopy, phonon density of states from given force constants (10 atoms): 2 s on 4 vCPUs (Intel Xeon).", "phonopy, phonon dispersion from given force constants (10 atoms): 1 s on 4 vCPUs (Intel Xeon).", "Together these used 21 vCPU-hours."]}}